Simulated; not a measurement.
{"formula": "TiCoNiIr", "space_group": "Pmmm", "property": "magnetic ground state among collinear orders", "method": {"name": "r²SCAN", "program": "dft", "known_error": "On metals of V to Ni other than oxides and halides in our tests, it told rightly whether a magnet has a net moment or is an antiferromagnet in 82 of 96, made strong magnets' net moments 14% too large on average, and gave moments to 13 of 22 that have no magnetic order. Its competing phases and elements may have used any of our builds. Put on one zero, their energies agreed within 0.13 meV per atom in nine of ten, but about one magnetic run in fifty ended in another state."}, "notes": ["The moments are spins alone, and a site's is that within a sphere whose radius is about 0.4 of its atom's shortest bond.", "The values with spin–orbit coupling rest on a further run, with no atom moved and the spins started along c. All the others leave it out.", "Moments that are too large can reverse the polarisation's sign, as they do in iron.", "r²SCAN puts the magnetic metals Cr, Fe and Co too low in energy beside many of their compounds, so one that has been made can seem unstable, most of all where that element is among its competing phases.", "In our tests r²SCAN made most magnetic metals' net moments too large, a few by over half. A weak moment can be several times too large, and even a large one may not be real."], "caution": "Some of these results are doubtful; see the notes after them.", "values": {"magnetic_order": "ferromagnetic", "kind_of_order_is_decided_in_this_method": true, "net_moment_μB_per_formula_unit": 1.52, "magnetisation_T": 0.35, "site_moments_μB": {"Ti": -0.31, "Co": 1.61, "Ni": 0.2, "Ir": 0.24}, "spin_polarisation_at_fermi_level_percent": -46, "with_spin_orbit": {"sizes_of_spin_moments_μB": {"Ti": 0.3, "Co": 1.6, "Ni": 0.2, "Ir": 0.23}, "net_spin_moment_μB_per_formula_unit": 1.51}, "without_it_on_the_same_k_points": {"sizes_of_spin_moments_μB": {"Ti": 0.31, "Co": 1.61, "Ni": 0.21, "Ir": 0.24}, "net_spin_moment_μB_per_formula_unit": 1.52}, "list_of_orders": [{"order": "parallel spins", "energy_meV_per_magnetic_atom": 0}, {"order": "spins opposed in none of the Co–Co pairs at 3.66 Å, none at 3.69 Å and half at 3.73 Å", "energy_meV_per_magnetic_atom": 38}, {"order": "spins opposed in none of the Co–Co pairs at 3.66 Å, all at 3.69 Å and all at 3.73 Å", "energy_meV_per_magnetic_atom": 41}, {"order": "spins opposed in none of the Co–Co pairs at 3.66 Å, none at 3.69 Å and all at 3.73 Å", "energy_meV_per_magnetic_atom": 59}, {"order": "spins opposed in all of the Co–Co pairs at 3.66 Å, all at 3.69 Å and none at 3.73 Å", "energy_meV_per_magnetic_atom": 65}]}, "structure": {"cell": {"a": 3.734, "b": 3.658, "c": 3.693}, "sites": [["Ti", "1a", 0, 0, 0], ["Co", "1d", 0.5, 0, 0.5], ["Ni", "1g", 0, 0.5, 0.5], ["Ir", "1f", 0.5, 0.5, 0]], "relaxed_in": "r²SCAN", "starting_structure": "a calculated one from the Alexandria database"}, "ground_state": {"method": "r²SCAN", "program": "dft", "energy_above_hull_meV_per_atom": 27}, "notes_on_the_results": {"notes": ["By their coarse meshes of k-points, the list's energies can be several meV off.", "The polarisation is averaged over about 0.1 eV, and is negative since it favours the minority spin.", "The opposed moments on Ti are too small to count in the order's name, and over 0.5 μB they would make it ferrimagnetic.", "This is the lowest state found from ten collinear starts. The list's distances and energies, per Co, are from rougher runs with fewer k-points, on the structure relaxed from parallel spins. With the two compared states relaxed and with the full k-points, the best other state (spins opposed in none of the pairs at 3.66 Å, all at 3.69 Å and all at 3.73 Å) lies 40 meV per Co higher. The list leaves out further states, from +68 up."]}}